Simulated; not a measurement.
{"formula": "Ti6Zn5Al", "space_group": "Cmmm", "property": "optical response and colour of a metal", "method": {"name": "r²SCAN", "program": "dft", "known_error": "In our tests on 21 metals, its reflectance near 633 nm missed the measured one by 4 percentage points in the median, but by 19 to 28 in copper, TiN and AuAl₂, and in an earlier test by 38 in VN."}, "notes": ["The spectrum is that of independent particles, without local fields or spin–orbit coupling. The free electrons' damping isn't calculated, but taken as 0.1 eV. The transitions between bands are smeared by 0.1 eV, and their lifetimes, which would smooth peaks and dips, are left out.", "A reflectance is a flat surface's at normal incidence, and the colour is that of its mirror reflection in daylight. They and ε are means over polarisations. The film is free-standing and has that mean ε, and the sunlight is AM1.5G. The sphere is far smaller than the wavelength, and a value for a range is a mean over photon energy.", "The lowest plasmon is taken as the first energy at which ε₁ rises through zero with an ε₂ under 2, or under 5 if that zero is sharp. The strongest peak of energy loss can lie far higher. Over 8 eV ε₁ often grazes zero, so the plasmon can be many eV wide, and another zero could have counted. Its energy hasn't been tested against measurement."], "values": {"unscreened_plasma_energy_of_free_electrons_eV": 2.44, "polarisation_of_plasmon_and_onset": "none, as they are those of the mean ε", "lowest_plasmon_eV": 15.53, "interband_onset_eV": null, "reflectance_percent": {"450 nm": 54, "550 nm": 54, "633 nm": 57, "650 nm": 58}, "permittivity_at_633_nm": {"ε1": -1.1, "ε2": 23}, "interband_ε2": {"0.5 eV": 41, "0.75 eV": 31, "1 eV": 27, "1.25 eV": 25, "1.5 eV": 30, "2 eV": 22, "3 eV": 11, "5 eV": 3.8}, "plasmonic_quality_−ε1/ε2_at_633_nm": 0.05, "colour_CIELAB": {"L*": 79, "a*": 1, "b*": 1, "C*": 2}, "sunlight_absorbed_by_an_opaque_piece_percent": 45, "daylight_through_a_10_nm_film_percent": 22, "width_of_hyperbolic_range_eV": 0.0, "absorption_of_a_small_sphere_in_water_um2_per_um3": {"400 to 700 nm": 16, "700 to 1350 nm": 4.1}, "mean_interband_ε2_from_800_to_2500_nm": 30}, "structure": {"cell": {"a": 4.411, "b": 13.24, "c": 6.314}, "sites": [["Ti", "4k", 0, 0, 0.2453], ["Ti", "8n", 0, 0.3314, 0.2479], ["Zn", "2b", 0.5, 0, 0], ["Zn", "4i", 0, 0.1659, 0], ["Zn", "4j", 0, 0.1658, 0.5], ["Al", "2c", 0.5, 0, 0.5]], "relaxed_in": "r²SCAN", "starting_structure": "a calculated one from the Alexandria database"}, "ground_state": {"method": "r²SCAN", "program": "dft", "energy_above_hull_meV_per_atom": 50, "magnetic_order": "none"}, "notes_on_the_results": {"notes": ["The free electrons' plasma energy is 2.44 eV (2.5 along a, 2.4 along b and 2.4 along c). The mean ε₁ first rises through zero at 0.45 eV, but with an ε₂ of 49 that is too damped to count as a plasmon. The lowest zero that is sharp, or has little loss, is the plasmon at 15.53 eV.", "Up to 8 eV, the mean ε₂ of the transitions between bands has a local peak of 22 at 6.9 eV. It is already over 1 at 0.3 eV, the lowest energy that is looked at, so no onset is given. A clear window, in which it stays under 1 just above the plasmon, is looked for only where the plasmon lies under 5 eV.", "At 633 nm, depending on the polarisation, it reflects 58% along a, 58% along b and 56% along c, a contrast of 2 points.", "Between 0.5 and 5 eV, a small sphere of it in water absorbs with its most prominent peak at 4.43 eV, where its cross-section for each volume is 73 μm² per μm³ and ε is −0.90 + 5.0i for the polarisation that absorbs most. The sphere's plasmon needs ε₁ near −3.5 and a small ε₂.", "From 3.66 eV to 3.80 eV, ε₁ is negative for one polarisation and positive for another, and that is the widest of several such stretches. But to count as hyperbolic it has to be larger in size than ε₂ in both, and no such range is 0.05 eV wide. Within that stretch it comes nearest at 3.72 eV, where ε is −0.04 + 8.4i along a, −0.25 + 8.6i along b and 0.10 + 8.2i along c."]}, "run_times": {"this_property": ["r²SCAN single point with independent-particle optics (12 atoms, 320 k-points, 80-point k-mesh for the optics, 157 bands, k·p interpolation between the k-points): 2.3 min on 4 vCPUs (AMD EPYC)."]}}